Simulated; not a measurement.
{"material": "amorphous SiO₂/largely crystalline HfO₂ with an oxide layer of Tb", "family": "dipole layers between amorphous silica and largely crystalline hafnia", "design": {"dopant": "Tb", "codopant": null, "share": 50}, "added_cations_1e14_per_cm2": {"Tb": 7.26}, "method": "Learned potentials made this structure. NEP89 quenched the two films, and PET-MAD relaxed them, and then, with every mass set to 25 u, melted the middle of the stack at 5000 K, held it at 3200 K for 4.5 ps, cooled it to 1400 K in 9 ps and then to 100 K, and relaxed it. r²SCAN in our DFT code at 500 eV (PAW, Γ point, dipole correction) then relaxed it for up to 12 steps, towards 0.12 eV/Å. Atoms tagged 0 stayed where the potentials put them, and those tagged 2 moved as one body. The undoped stacks' and crystalline oxides' values were calculated beforehand in our DFT code, with the same PAW files. A threshold shift is the vacuum step of a blank, which is the same stack with a layer of HfO₂, less this stack's. The learned potential is poor for open 4f shells, so it melted Y in place of Tb, and only the DFT relaxation tells the two apart. There Tb is trivalent, with its 4f electrons held in the core, so their levels are left out of the gap.", "check_against_measurements": "This method missed its check: for six elements, differences between mean shifts were 0.32 V off, where 0.25 was allowed and predicting no change gives 0.44. That supports a large change's direction, and not its size. The other quantities are unchecked. No measured shift was compared for Tb.", "limits": "There is no silicon channel, gate metal or fixed charge, and the layer was put at the interface by hand. The potentials have no explicit long-range electrostatics. PET-MAD's energies favour large dipoles more than r²SCAN's do, so it probably exaggerates differences between layers. The slab's free faces can set its gap. The melt's height is fixed by an assumed volume for each oxide, which the added thickness mostly repeats.", "note": "This is one small glass. Its step scatters from glass to glass by 0.6 to 1.2 V, depending on the layer, so only the mean of many is a prediction. A state's shares are as our DFT code divides it among the atoms, and another division would give other shares.", "caution": "Some of these results are doubtful; see the notes after them.", "zero_of_the_shifts": "The blank only adds HfO₂ to HfO₂, which should shift nothing, yet its vacuum step lies 0.26 ± 0.05 V from that of the stack with no layer, for an unknown cause. So the zero of these shifts is unsure by about that much, and those from the blank were mostly more negative than the measured ones.", "threshold_shift_of_all_cells_V": {"mean": -0.387, "standard_error": 0.08, "cells": 128, "mean_from_the_stack_with_no_layer": -0.123}, "r2SCAN": {"vacuum_step_hafnia_less_silica_eV": -2.635, "slab_gap_eV": 3.147, "highest_filled_state_shares": {"O": 0.95, "Si": 0.04, "Hf": 0.0, "Tb": 0.01}, "lowest_empty_state_shares": {"O": 0.39, "Si": 0.0, "Hf": 0.61, "Tb": 0.0}, "threshold_shift_V": 0.739, "largest_force_left_eV_per_angstrom": 0.125, "dopants": {"Tb": {"effective_coordination_number": 5.09, "oxygen_bond_angstrom": 2.261, "share_of_its_oxygens_on_Si": 0.61, "share_of_its_oxygens_on_Hf": 0.45}}, "Si_O_Si_bridges": 39, "oxygens_on_one_Si": 18, "O_O_bonds": 0}, "structure_from_the_learned_potentials": {"cell_angstrom": [10.5, 10.5, 29.0], "elements": "O O O O Si Si O Si Si Si Si O O Si O O O O Si O O O Si O O O Si Si O Si Si Si Si O O O O Si O O O Si O Si O O O O Si O O O O O O Si Si O Si O O O O O Si O O O O Si O O Hf O O O O O O O O O O O O O O Hf O Hf O Hf O O Hf O O O O O Hf Hf O Hf O O O O O Hf O Hf Hf Hf O Hf O Hf O Hf O O O O O O Hf Hf Hf O Hf O O O Hf Hf Hf O O O O Hf Hf O O Tb O Tb Tb O Tb Tb Tb O O O O O O Tb O Tb O O", "tags": "11100110101111110100100100100100010101110111101110000011010011101010010111211112112221122211221212112121222222211222121212121112221211212112111211111111111111111111", "positions_angstrom": [[1.561, 4.292, 11.05], [2.855, 8.291, 13.227], [8.427, 5.499, 13.061], [1.158, 9.436, 7.144], [10.282, 9.322, 7.95], [6.049, 8.368, 13.23], [4.44, 1.345, 14.296], [3.871, 9.848, 6.458], [1.926, 4.335, 12.616], [7.702, 5.45, 6.409], [4.144, 0.083, 9.318], [4.022, 7.089, 10.522], [1.103, 6.738, 10.124], [8.928, 7.034, 13.169], [5.986, 9.406, 12.003], [9.709, 2.058, 11.73], [6.388, 6.367, 6.21], [10.467, 9.213, 9.591], [8.786, 3.986, 8.802], [4.925, 8.612, 6.288], [10.228, 4.567, 9.202], [4.45, 1.598, 8.779], [5.206, 7.167, 6.971], [9.796, 9.968, 11.971], [5.641, 7.363, 8.536], [8.546, 9.056, 5.37], [10.294, 0.833, 12.648], [4.771, 2.083, 7.266], [7.656, 3.997, 5.675], [1.149, 5.201, 9.742], [1.164, 9.407, 5.532], [3.706, 4.853, 7.866], [9.131, 0.048, 5.773], [4.81, 4.938, 9.056], [3.899, 6.18, 6.93], [8.041, 3.397, 10.137], [9.299, 10.493, 7.402], [8.128, 2.338, 11.36], [7.484, 2.98, 12.708], [3.716, 6.622, 15.282], [9.624, 7.906, 7.489], [9.444, 8.871, 10.851], [0.77, 10.34, 15.697], [6.732, 10.001, 10.683], [3.217, 10.259, 10.56], [0.422, 7.996, 5.124], [3.104, 3.182, 15.665], [6.422, 6.012, 10.785], [5.243, 6.37, 9.768], [3.931, 3.467, 7.034], [6.352, 2.299, 7.134], [4.395, 0.877, 6.223], [0.125, 0.099, 5.066], [2.744, 9.601, 5.273], [7.341, 0.967, 11.025], [9.893, 0.697, 15.62], [9.46, 7.758, 5.854], [9.563, 7.51, 11.729], [7.792, 2.586, 6.48], [8.871, 6.288, 5.634], [5.467, 9.2, 14.489], [5.676, 10.041, 9.509], [7.58, 7.941, 13.454], [8.246, 1.367, 5.491], [3.893, 2.882, 14.246], [8.867, 2.793, 7.692], [1.093, 7.589, 16.876], [2.251, 5.004, 8.565], [7.91, 5.144, 8.015], [3.541, 6.888, 13.695], [3.472, 9.816, 8.046], [7.958, 9.036, 10.269], [9.895, 6.465, 16.279], [5.63, 6.01, 20.036], [1.475, 9.582, 23.931], [8.565, 10.346, 16.078], [8.643, 9.47, 20.15], [6.194, 10.02, 16.96], [5.702, 4.367, 18.262], [6.717, 6.084, 23.934], [8.816, 7.512, 17.9], [6.656, 2.475, 16.334], [1.789, 7.832, 22.114], [9.532, 9.587, 23.881], [9.529, 6.091, 23.888], [10.195, 10.291, 18.232], [0.388, 5.898, 19.758], [5.57, 0.834, 23.502], [4.319, 4.342, 21.921], [8.161, 6.088, 22.412], [6.316, 8.22, 18.834], [4.572, 7.778, 19.855], [4.319, 0.834, 21.916], [7.045, 4.336, 22.118], [6.999, 6.114, 18.528], [7.044, 0.836, 22.118], [3.111, 6.104, 20.258], [4.275, 6.094, 23.879], [1.133, 8.296, 19.267], [8.794, 5.005, 15.746], [5.573, 4.336, 23.506], [3.75, 1.006, 19.656], [7.043, 7.836, 22.12], [4.26, 4.408, 19.752], [1.792, 0.834, 22.114], [9.572, 0.836, 21.928], [9.531, 2.586, 23.883], [6.718, 9.586, 23.934], [1.79, 4.338, 22.108], [2.907, 9.584, 22.398], [4.276, 9.587, 23.871], [9.562, 0.995, 19.732], [1.526, 9.528, 17.498], [0.327, 0.834, 23.509], [9.571, 4.338, 21.929], [5.569, 7.835, 23.506], [0.186, 2.661, 19.213], [0.327, 4.335, 23.509], [9.398, 1.071, 14.051], [0.325, 7.833, 23.512], [3.564, 9.566, 20.227], [1.474, 6.081, 23.932], [7.922, 0.942, 18.568], [1.474, 2.588, 23.925], [8.243, 4.409, 18.358], [3.044, 2.751, 20.317], [6.984, 2.721, 18.213], [2.91, 6.086, 22.4], [8.159, 9.586, 22.41], [4.277, 2.587, 23.87], [9.621, 4.302, 19.801], [6.718, 2.586, 23.93], [5.337, 2.009, 19.149], [3.153, 9.576, 16.294], [8.162, 2.586, 22.408], [9.823, 7.735, 19.852], [2.908, 2.587, 22.396], [10.156, 2.206, 16.168], [8.34, 2.651, 20.32], [9.572, 7.833, 21.928], [3.076, 4.619, 18.095], [1.859, 6.366, 18.387], [7.87, 9.554, 17.918], [4.319, 7.834, 21.918], [2.991, 3.128, 12.931], [6.482, 0.678, 15.16], [5.092, 4.015, 14.23], [2.388, 8.248, 10.901], [6.397, 4.947, 12.545], [0.678, 4.235, 13.61], [4.683, 4.815, 16.274], [2.774, 10.264, 14.269], [4.894, 8.275, 16.503], [5.162, 6.968, 13.175], [9.896, 7.262, 14.445], [0.636, 5.085, 17.233], [3.589, 7.526, 18.15], [1.314, 0.749, 13.033], [6.161, 6.435, 16.743], [9.267, 3.645, 14.223], [8.4, 6.17, 20.264], [1.472, 2.976, 17.242], [2.382, 0.906, 18.223], [2.795, 5.711, 12.907]]}, "structure_after_r2SCAN": {"cell_angstrom": [10.5, 10.5, 29.0], "elements": "O O O O Si Si O Si Si Si Si O O Si O O O O Si O O O Si O O O Si Si O Si Si Si Si O O O O Si O O O Si O Si O O O O Si O O O O O O Si Si O Si O O O O O Si O O O O Si O O Hf O O O O O O O O O O O O O O Hf O Hf O Hf O O Hf O O O O O Hf Hf O Hf O O O O O Hf O Hf Hf Hf O Hf O Hf O Hf O O O O O O Hf Hf Hf O Hf O O O Hf Hf Hf O O O O Hf Hf O O Tb O Tb Tb O Tb Tb Tb O O O O O O Tb O Tb O O", "tags": "11100110101111110100100100100100010101110111101110000011010011101010010111211112112221122211221212112121222222211222121212121112221211212112111211111111111111111111", "positions_angstrom": [[1.564, 4.358, 11.092], [2.991, 8.381, 13.002], [8.747, 5.42, 12.824], [1.158, 9.436, 7.144], [10.282, 9.322, 7.95], [6.242, 8.315, 12.963], [4.822, 1.534, 14.013], [3.871, 9.848, 6.458], [2.018, 4.358, 12.632], [7.702, 5.45, 6.409], [4.253, 0.072, 9.266], [4.017, 7.0, 10.522], [1.092, 6.753, 10.043], [9.124, 6.993, 12.926], [6.214, 9.149, 11.61], [9.762, 1.973, 11.386], [6.388, 6.367, 6.21], [10.642, 9.288, 9.567], [8.786, 3.986, 8.802], [4.925, 8.612, 6.288], [10.23, 4.522, 9.24], [4.45, 1.598, 8.779], [5.206, 7.167, 6.971], [9.685, 9.953, 11.953], [5.641, 7.363, 8.536], [8.546, 9.056, 5.37], [10.39, 0.85, 12.388], [4.771, 2.083, 7.266], [7.656, 3.997, 5.675], [1.148, 5.203, 9.738], [1.164, 9.407, 5.532], [3.706, 4.853, 7.866], [9.131, 0.048, 5.773], [4.83, 4.92, 9.044], [3.899, 6.18, 6.93], [7.97, 3.448, 10.142], [9.299, 10.493, 7.402], [8.166, 2.284, 11.26], [7.629, 2.849, 12.7], [3.874, 6.9, 15.139], [9.624, 7.906, 7.489], [9.512, 8.932, 10.712], [1.177, 10.68, 15.376], [6.856, 9.983, 10.391], [3.512, 10.242, 10.624], [0.422, 7.996, 5.124], [3.484, 3.33, 15.503], [6.532, 6.097, 10.658], [5.255, 6.356, 9.738], [3.931, 3.467, 7.034], [6.352, 2.299, 7.134], [4.395, 0.877, 6.223], [0.125, 0.099, 5.066], [2.744, 9.601, 5.273], [7.302, 0.95, 10.954], [10.234, 0.896, 15.396], [9.46, 7.758, 5.854], [9.552, 7.508, 11.449], [7.792, 2.586, 6.48], [8.871, 6.288, 5.634], [5.793, 9.375, 14.094], [5.81, 10.069, 9.217], [7.701, 7.725, 13.307], [8.246, 1.367, 5.491], [4.201, 3.033, 14.061], [8.867, 2.793, 7.692], [1.366, 7.938, 16.564], [2.251, 5.004, 8.565], [7.91, 5.144, 8.015], [3.655, 7.0, 13.536], [3.472, 9.816, 8.046], [8.156, 9.181, 9.897], [10.201, 6.784, 15.967], [5.994, 6.396, 19.624], [1.904, 9.975, 23.59], [8.998, 10.414, 15.795], [9.009, 9.857, 19.835], [6.582, 10.395, 16.497], [6.024, 4.571, 17.942], [7.147, 6.477, 23.593], [9.112, 7.843, 17.579], [7.369, 2.735, 15.797], [2.219, 8.225, 21.774], [9.962, 9.98, 23.541], [9.958, 6.484, 23.548], [10.669, 10.678, 17.937], [0.74, 6.268, 19.449], [5.999, 1.227, 23.162], [4.749, 4.734, 21.58], [8.591, 6.481, 22.071], [6.605, 8.63, 18.441], [4.914, 8.172, 19.497], [4.749, 1.228, 21.575], [7.475, 4.729, 21.778], [7.376, 6.419, 18.147], [7.474, 1.229, 21.777], [3.486, 6.52, 19.921], [4.705, 6.487, 23.538], [1.475, 8.636, 18.953], [8.928, 5.418, 15.587], [6.003, 4.729, 23.165], [4.17, 1.349, 19.269], [7.473, 8.229, 21.78], [4.601, 4.847, 19.409], [2.222, 1.227, 21.773], [10.001, 1.229, 21.587], [9.961, 2.979, 23.542], [7.148, 9.979, 23.593], [2.22, 4.731, 21.768], [3.337, 9.977, 22.057], [4.706, 9.98, 23.53], [9.964, 1.351, 19.388], [1.95, 9.861, 17.165], [0.756, 1.227, 23.168], [10.0, 4.731, 21.588], [5.999, 8.228, 23.166], [0.594, 3.034, 18.926], [0.757, 4.728, 23.169], [9.667, 1.264, 13.849], [0.754, 8.226, 23.172], [3.932, 9.944, 19.912], [1.903, 6.474, 23.592], [8.366, 1.296, 18.18], [1.904, 2.981, 23.584], [8.561, 4.7, 18.061], [3.574, 3.127, 19.955], [7.368, 2.989, 17.711], [3.34, 6.479, 22.06], [8.589, 9.979, 22.069], [4.706, 2.98, 23.529], [9.984, 4.658, 19.454], [7.148, 2.978, 23.589], [5.781, 2.019, 18.503], [3.488, 9.898, 15.866], [8.591, 2.978, 22.068], [10.162, 8.111, 19.509], [3.338, 2.98, 22.055], [10.368, 2.4, 16.012], [8.749, 3.001, 20.002], [10.002, 8.226, 21.587], [3.394, 5.024, 17.775], [2.162, 6.741, 18.055], [8.144, 9.898, 17.585], [4.748, 8.227, 21.577], [3.159, 3.178, 12.833], [6.929, 0.918, 14.578], [5.335, 4.208, 14.001], [2.424, 8.292, 10.731], [6.677, 4.962, 12.346], [0.85, 4.133, 13.708], [4.915, 5.145, 15.994], [3.078, 10.479, 13.782], [5.231, 8.647, 16.176], [5.266, 6.987, 13.018], [10.209, 7.361, 14.059], [0.898, 5.403, 16.952], [3.842, 8.018, 17.839], [1.439, 0.687, 12.554], [6.409, 6.74, 16.464], [9.315, 3.751, 14.293], [8.764, 6.533, 19.926], [1.757, 3.251, 16.92], [2.764, 1.237, 17.897], [2.83, 5.753, 12.969]]}, "notes_on_the_results": {"known_limit": "Where our DFT code holds a lanthanide's 4f shell in the core, it uses pslibrary's PAW files with an added f projector. That projector was set by agreement with VASP, so a repeat in VASP isn't wholly independent. "}, "run_times": ["melt and quench of 2 cells with the learned potential PET-MAD, 64 runs (164 atoms): 2,140 to 5,360 s each on 4 vCPUs (AMD EPYC, Intel Xeon).", "r²SCAN relaxation in our DFT code, 128 runs (164 atoms): 125 to 1,209 s each on 16 vCPUs (AMD EPYC, Intel Xeon).", "HSE06 single point in our DFT code, 4 runs (164 atoms): 485 to 1,834 s each on 16 vCPUs (AMD EPYC, Intel Xeon)."]}